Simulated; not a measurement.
{"formula": "ZnV2O6", "space_group": "C2/m", "property": "phonon spectrum", "method": {"name": "harmonic phonons by finite displacements in r²SCAN", "program": "The DFT code for the forces and phonopy 4.13 for the interpolation, with our own scripts for the force constants and sums", "known_error": "In our tests of r²SCAN on insulators without moments, the highest optical frequency at Γ, without any longitudinal shift, was typically 1.3% from the measured one (91 crystals) and the entropy at 298 K 1.2% (62), with nine in ten within about 6 and 4%, but one soft polar mode was 30% too low."}, "notes": ["The force constants are from frozen waves at 6 distinct wavevectors, on a superlattice that is at least 6 Å across.", "The LO–TO splitting is from Born charges and ε∞ found by perturbation theory with r²SCAN.", "The optical frequencies at Γ are without the shift of the longitudinal modes.", "The sums over the modes are given whether or not the crystal survives to each temperature, and leave out anharmonicity and thermal expansion.", "An instability between the calculated wavevectors could be missed, as could a weak one to a uniform strain.", "The Debye temperature is that of a Debye spectrum with the same mean frequency, and can lie far from the usual one, which rests on the sound waves.", "The dispersion's lines are in the reciprocal axes of the conventional cell, and run from Γ up to the wave that doubles the primitive cell. A point with * is interpolated, which is least sure for the lowest branches, and can make a real mode imaginary. At ζ = 0 the longitudinal modes have their shift for that direction. On a superlattice under 10 Å across, a low mode with * can be off by half or more, as one was in our test of HfVGe. Here the interpolation may well make the lowest modes too soft.", "Wavevectors q are in the reciprocal axes of the conventional cell.", "The remaining notes are on the crystal's structure and ground state.", "A measured crystal that otherwise matches it is reported with a distortion to a lower symmetry, which the calculated one lacks.", "In our tests on thirteen oxides of pentavalent V, the gap in r²SCAN was from 13% narrower than the measured one to 30% wider, and more often wider."], "caution": "Some of these results are doubtful; see the notes after them.", "structure": {"cell": {"a": 9.265, "b": 3.478, "c": 6.632, "beta": 110.34}, "sites": [["Zn", "2a", 0, 0, 0], ["V", "4i", 0.1959, 0, 0.6607], ["O", "4i", 0.0379, 0, 0.7276], ["O", "4i", 0.3059, 0, 0.4325], ["O", "4i", 0.3458, 0, 0.8888]], "relaxed_in": "r²SCAN", "starting_structure": "a calculated one from the Materials Project"}, "values": {"has_imaginary_modes": false, "highest_frequency_cm-1": 987, "optical_frequencies_at_gamma_cm-1": [74, 130, 150, 173, 180, 216, 271, 284, 286, 293, 304, 314, 348, 374, 395, 435, 523, 523, 535, 732, 806, 824, 881, 950], "highest_longitudinal_frequency_at_gamma_cm-1": 987, "frequencies_at_zone_boundary_cm-1": {"q = (0, 0, 1/2)": [34, 62, 73, 100, 123, 141, 168, 187, 222, 269, 273, 276, 309, 309, 318, 338, 365, 399, 457, 523, 525, 573, 732, 784, 858, 942, 963], "q = (1, 0, 1/2)": [59, 96, 123, 124, 142, 154, 166, 171, 220, 238, 263, 276, 282, 304, 311, 344, 362, 402, 464, 520, 520, 554, 732, 867, 879, 924, 972], "q = (1, 0, 0)": [63, 68, 98, 105, 131, 165, 175, 186, 230, 236, 242, 260, 301, 312, 344, 348, 362, 429, 464, 518, 519, 523, 732, 830, 854, 953, 985], "q = (1/2, 1/2, 1/2)": [95, 111, 122, 129, 157, 172, 191, 194, 226, 245, 247, 302, 342, 360, 364, 383, 423, 432, 457, 492, 499, 757, 784, 817, 873, 909, 909], "q = (1/2, 1/2, 0)": [96, 106, 122, 124, 153, 169, 174, 197, 226, 249, 251, 317, 349, 356, 364, 405, 423, 429, 431, 494, 501, 762, 763, 857, 862, 893, 916]}, "dispersion_cm-1": {"(ζ, 0, 0)": {"ζ = 0": [0, 0, 0, 74, 150, 162, 173, 216, 229, 271, 284, 286, 293, 304, 314, 348, 390, 395, 435, 523, 523, 536, 732, 806, 879, 950, 983], "ζ = 1/2*": [19, 57, 76, 77, 139, 156, 179, 207, 224, 253, 256, 272, 299, 309, 335, 350, 375, 425, 437, 521, 522, 526, 732, 816, 873, 950, 985], "ζ = 1": [63, 68, 98, 105, 131, 165, 175, 186, 230, 236, 242, 260, 301, 312, 344, 348, 362, 429, 464, 518, 519, 523, 732, 830, 854, 953, 985]}, "(0, ζ, 0)": {"ζ = 0": [0, 0, 0, 85, 130, 150, 173, 180, 216, 271, 284, 293, 304, 311, 331, 348, 374, 395, 435, 523, 535, 732, 806, 824, 852, 881, 950], "ζ = 1/2*": [96, 107, 118, 157, 160, 160, 171, 205, 208, 227, 260, 327, 345, 347, 371, 399, 422, 430, 439, 488, 507, 752, 789, 822, 873, 908, 908], "ζ = 1": [63, 68, 98, 105, 131, 165, 175, 186, 230, 236, 242, 260, 301, 312, 344, 348, 362, 429, 464, 518, 519, 523, 732, 830, 854, 953, 985]}, "(0, 0, ζ)": {"ζ = 0": [0, 0, 0, 74, 150, 154, 173, 188, 216, 271, 286, 291, 293, 304, 314, 348, 375, 411, 435, 523, 523, 571, 732, 806, 838, 950, 956], "ζ = 1/4*": [21, 42, 68, 74, 134, 151, 171, 188, 218, 268, 281, 281, 307, 310, 317, 334, 372, 403, 449, 523, 524, 572, 732, 793, 850, 945, 960], "ζ = 1/2": [34, 62, 73, 100, 123, 141, 168, 187, 222, 269, 273, 276, 309, 309, 318, 338, 365, 399, 457, 523, 525, 573, 732, 784, 858, 942, 963]}}, "density_of_states": {"bin_width_cm-1": 50, "percent_of_modes": [1, 7, 10, 10, 9, 7, 10, 9, 6, 7, 3, 1, 0, 1, 2, 4, 3, 5, 5, 1]}, "mean_frequency_cm-1": 398, "mean_frequency_by_element_cm-1": {"Zn": 144, "V": 381, "O": 446}, "debye_temperature_of_the_mean_frequency_K": 763, "widest_gap_cm-1": 0, "zero_point_energy_meV_per_atom": 74.0, "vibrational_free_energy_meV_per_atom": {"50 K": 74, "100 K": 72, "200 K": 63, "298 K": 47, "600 K": -37, "1000 K": -202}, "vibrational_entropy_J_per_K_mol_atoms": {"50 K": 1.3, "100 K": 4.8, "200 K": 12.5, "298 K": 19.0, "600 K": 33.5, "1000 K": 45.4}, "isochoric_heat_capacity_J_per_K_mol_atoms": {"50 K": 2.9, "100 K": 7.7, "200 K": 14.5, "298 K": 18.2, "600 K": 22.6, "1000 K": 24.0}, "isochoric_specific_heat_at_298_K_J_per_g_K": 0.621, "mean_on_site_force_constant_N_per_m": {"Zn": 119, "V": 632, "O": 251}, "rms_displacement_along_one_axis_at_298_K_Å": null, "rms_displacement_along_one_axis_at_0_K_Å": null, "rms_displacement_by_axis_at_298_K_Å": null}, "measured": ["Measured: highest zone-centre phonon 914 cm⁻¹ (powder, Raman)."], "ground_state": {"method": "r²SCAN", "program": "dft", "energy_above_hull_meV_per_atom": 4, "magnetic_order": "none"}, "notes_on_the_results": {"notes": ["No mode is imaginary at the wavevectors that were calculated. Between them the interpolation dips to 15i cm⁻¹ in a few modes, which is probably its own error. Calculated directly at q = (1/3, 0, 0), where it gave 11i, the lowest mode is 26 cm⁻¹.", "The zone's boundary is listed only where a wave doubles the cell. The softest mode there has 37% of its kinetic energy on V, 32% on O and 32% on Zn.", "The spectrum has no gap wider than 6 cm⁻¹.", "The displacements are unsettled and may be far off, and the sums at 50 to 200 K are less sure than the rest, since they rest on the longest waves, which the interpolation makes too soft."]}, "run_times": {"this_property": ["r²SCAN single point, 82 runs: from 16 s (9 atoms, 168 k-points) to 95 s (18 atoms, 84 k-points) on 4 vCPUs (AMD EPYC), summing to 49 min.", "r²SCAN single point, 9 runs (54 atoms, 28 k-points): 44 s to 1.7 min each on 16 vCPUs, summing to 11 min.", "r²SCAN DFPT permittivity and Born charges with their ground state (9 atoms, 144 k-points, 576-point k-mesh for the field's response in a reduced basis): 64 s on 16 vCPUs (AMD EPYC).", "phonopy, phonon spectrum and thermal properties from given force constants (9 atoms): 4 s on 4 vCPUs (AMD EPYC).", "phonopy, phonon density of states from given force constants (9 atoms): 3 s on 4 vCPUs (AMD EPYC).", "phonopy, phonon dispersion from given force constants (9 atoms): 1 s on 4 vCPUs (AMD EPYC).", "Together these used 6.5 vCPU-hours."]}}